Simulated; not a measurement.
{"formula": "Pd2SnO6", "space_group": "C2/m", "property": "electronic permittivity and Born charges", "method": {"name": "HSE06 perturbation theory, with the ions held, on the structure from r²SCAN+rVV10", "program": "dft", "known_error": "In our tests of HSE06 on 19 crystals without moments, the electronic permittivity was typically 2% from the measured one, and at worst 35% too low."}, "notes": ["The indices and the reflectance, at normal incidence, hold well below the gap and above the vibrations, and the polarisability is by Clausius and Mossotti's relation. A single permittivity is a mean over directions, and the single index and the reflectance follow from the mean electronic permittivity. The principal indices are listed lowest first, and the birefringence is their spread.", "Tensors have x along a and y in the plane of a and b, and a Born tensor is that of the atom at its site's listed position, with a row for each direction of the field. An element's sites are numbered in the structure's order.", "The structure's stability wasn't tested in HSE06.", "The values leave out spin–orbit coupling.", "The remaining notes are on the crystal's structure and ground state.", "The gap of an oxide of Zn, Cd, In or tetravalent Sn in r²SCAN+rVV10 is often half the real one."], "values": {"electronic_permittivity": 6.57, "refractive_index": 2.56, "principal_refractive_indices": [1.839, 2.733, 2.974], "birefringence": 1.134, "reflectance_below_the_gap": 0.192, "electronic_polarisability_Å3_per_formula_unit": 16.4, "electronic_permittivity_tensor": [[5.59, 0, 2.04], [0, 8.84, 0], [2.04, 0, 5.27]], "born_charges_e": [{"site": "Pd", "mean": 3.47, "tensor": [[2.68, 0, 1.33], [0, 5.61, 0], [1.46, 0, 2.12]]}, {"site": "Sn", "mean": 4.43, "tensor": [[4.1, 0, 2.45], [0, 4.31, 0], [1.97, 0, 4.88]]}, {"site": "O1", "mean": -1.89, "tensor": [[-0.95, 0, -0.74], [0, -3.21, 0], [-0.49, 0, -1.53]]}, {"site": "O2", "mean": -1.82, "tensor": [[-1.4, 0, -0.63], [0, -2.89, 0], [-0.79, 0, -1.17]]}, {"site": "O3", "mean": -1.97, "tensor": [[-2.37, 0, -1.18], [0, -1.66, 0], [-1.17, 0, -1.86]]}]}, "structure": {"cell": {"a": 12.236, "b": 3.11, "c": 5.572, "beta": 93.13}, "sites": [["Pd", "4i", 0.3326, 0, 0.6604], ["Sn", "2a", 0, 0, 0], ["O", "4i", 0.1678, 0, 0.1101], ["O", "4i", 0.1716, 0, 0.5725], ["O", "4i", 0.4937, 0, 0.7544]], "relaxed_in": "r²SCAN+rVV10", "starting_structure": "a calculated one from the Alexandria database"}, "ground_state": {"method": "r²SCAN+rVV10", "program": "dft", "energy_above_hull_meV_per_atom": 102, "magnetic_order": "none"}, "notes_on_the_results": {"notes": ["Light that passes straight through the layers has indices of 2.733 and 2.974, which differ by 0.241."]}, "run_times": {"this_property": ["HSE06 single point (9 atoms, 48 k-points): 17 s on 16 vCPUs (Intel Xeon).", "HSE06 DFPT permittivity and Born charges with their ground state (9 atoms, 48 k-points, further k-points of its own for the field's response): 41 s on 16 vCPUs (Intel Xeon).", "Together these used 15 vCPU-minutes."]}}